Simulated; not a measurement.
{"formula": "Nb4Mo3Ir", "space_group": "Pmmm", "property": "optical response and colour of a metal", "method": {"name": "r²SCAN", "program": "dft", "known_error": "In our tests on 21 metals, its reflectance near 633 nm missed the measured one by 4 percentage points in the median, but by 19 to 28 in copper, TiN and AuAl₂, and in an earlier test by 38 in VN."}, "notes": ["The spectrum is that of independent particles, without local fields or spin–orbit coupling. The free electrons' damping isn't calculated, but taken as 0.1 eV. The transitions between bands are smeared by 0.1 eV, and their lifetimes, which would smooth peaks and dips, are left out.", "A reflectance is a flat surface's at normal incidence, and the colour is that of its mirror reflection in daylight. They and ε are means over polarisations. The film is free-standing and has that mean ε, and the sunlight is AM1.5G. The sphere is far smaller than the wavelength, and a value for a range is a mean over photon energy. The dip is the lowest clear local minimum from 390 to 750 nm, and its place is only rough.", "The lowest plasmon is taken as the first energy at which ε₁ rises through zero with an ε₂ under 2, or under 5 if that zero is sharp. The strongest peak of energy loss can lie far higher. Over 8 eV ε₁ often grazes zero, so the plasmon can be many eV wide, and another zero could have counted. Its energy hasn't been tested against measurement."], "values": {"unscreened_plasma_energy_of_free_electrons_eV": 5.32, "least_unscreened_plasma_energy_over_polarisations_eV": 5.03, "polarisation_of_plasmon_and_onset": "none, as they are those of the mean ε", "lowest_plasmon_eV": 11.5, "interband_onset_eV": null, "reflectance_percent": {"450 nm": 56, "550 nm": 64, "633 nm": 68, "650 nm": 69}, "permittivity_at_633_nm": {"ε1": -11, "ε2": 36}, "dip_in_reflectance": {"wavelength_nm": 420, "reflectance_percent": 54}, "interband_ε2": {"0.5 eV": 82, "0.75 eV": 51, "1 eV": 50, "1.25 eV": 54, "1.5 eV": 54, "2 eV": 34, "3 eV": 20, "5 eV": 19}, "plasmonic_quality_−ε1/ε2_at_633_nm": 0.31, "colour_CIELAB": {"L*": 84, "a*": 1, "b*": 7, "C*": 7}, "sunlight_absorbed_by_an_opaque_piece_percent": 34, "daylight_through_a_10_nm_film_percent": 15, "width_of_hyperbolic_range_eV": 0.0, "absorption_of_a_small_sphere_in_water_um2_per_um3": {"400 to 700 nm": 11, "700 to 1350 nm": 2.8}, "mean_interband_ε2_from_800_to_2500_nm": 54}, "structure": {"cell": {"a": 3.225, "b": 4.538, "c": 9.042}, "sites": [["Nb", "1a", 0, 0, 0], ["Nb", "1c", 0, 0, 0.5], ["Nb", "2r", 0, 0.5, 0.2482], ["Mo", "1f", 0.5, 0.5, 0], ["Mo", "2s", 0.5, 0, 0.2555], ["Ir", "1h", 0.5, 0.5, 0.5]], "relaxed_in": "r²SCAN", "starting_structure": "a calculated one from the Alexandria database"}, "ground_state": {"method": "r²SCAN", "program": "dft", "energy_above_hull_meV_per_atom": 22, "magnetic_order": "none"}, "notes_on_the_results": {"notes": ["The free electrons' plasma energy is 5.32 eV (5.5 along a, 5.4 along b and 5.0 along c). The mean ε₁ first rises through zero at 1.04 eV, but with an ε₂ of 52 that is too damped to count as a plasmon. The lowest zero that is sharp, or has little loss, is the plasmon at 11.50 eV.", "The mean ε₂ of the transitions between bands is already over 1 at 0.3 eV, the lowest energy that is looked at, so no onset is given. A clear window, in which it stays under 1 just above the plasmon, is looked for only where the plasmon lies under 5 eV.", "At 633 nm, depending on the polarisation, it reflects 70% along a, 67% along b and 68% along c, a contrast of 2 points by the unrounded values.", "The absorption of a small sphere of it in water has no strong, clear peak between 0.5 and 5 eV, but rises to 27 μm² per μm³ by 5 eV. The sphere's plasmon needs ε₁ near −3.5 and a small ε₂.", "From 2.78 eV to 4.09 eV, ε₁ is negative for one polarisation and positive for another, and that is the widest of several such stretches. But to count as hyperbolic it has to be larger in size than ε₂ in both, and no such range is 0.05 eV wide. Within that stretch it comes nearest at 3.00 eV, where ε is −2.5 + 19i along a, 2.8 + 21i along b and 2.9 + 21i along c."]}, "run_times": {"this_property": ["r²SCAN single point with independent-particle optics (8 atoms, 440 k-points, 220-point k-mesh for the optics, 138 bands, k·p interpolation between the k-points): 2.0 min on 4 vCPUs (AMD EPYC)."]}}